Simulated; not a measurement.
{"material": "amorphous Hf₀.₉Al₀.₁O₁.₁₉N₀.₅₁ on GaP", "family": "amorphous insulators on silicon, germanium and other cubic channels", "design": {"channel": "GaP", "host": "Hf", "guest": "Al", "share": 0.1, "nitrogen": 0.3}, "what": "one periodic stack of amorphous Hf₀.₉Al₀.₁O₁.₁₉N₀.₅₁ and GaP(001), with two interfaces", "formula": "Al5Ga48Hf42N27O63P40", "method": "A stack is periodic, with two abrupt interfaces on GaP(001), and has no native oxide, interlayer, hydrogen or fixed charge. Both of the channel's faces end in Ga. The insulator has just enough extra anions to take the electrons of the faces' cut bonds. The insulator was melted and quenched between the faces by the learned potential PET-MAD, with every mass set to 25 u, under restraints that keep the channel whole, its back bonds free of anions, the anions apart and the film unpolarised. Then r²SCAN relaxed it for up to about eight steps at one k-point, with the channel's inner planes held, and lined up the two sides by the potentials at their atoms. The insulator's edges are medians over 6 cells of the glass alone, which PET-MAD quenched and r²SCAN relaxed. They are from PBE0 with 1/ε∞ of exact exchange, in one snapshot of PET-MAD's zero-point and 300 K vibrations. The channel's edges are HSE06's at r²SCAN's lattice, with the valence edge raised as spin–orbit coupling raises r²SCAN's. The code is our DFT code, but for the channel's lattice and spin–orbit shift and the glass's ε∞, which are VASP's.", "check_against_measurements": {"summary": "This method failed its check, against internal photoemission from one group on 12 channels and photoemission from seven groups on silicon. Between channels, a change in the insulator's conduction edge over the channel's valence edge was 0.68 eV off (root mean square), where 0.5 was allowed and predicting no change gives 0.70. A change of insulator was 0.69 eV off for electrons, against 0.64, and 0.87 for holes, against 0.92. Without silica, both were about twice as far off as predicting no change. Against internal photoemission, the conduction edges of insulators other than silica lay 0.5 eV too low on silicon, on average, and 0.5 eV too high on germanium. Barriers for holes were 0.7 eV too high on average, and Al₂O₃'s and HfO₂'s on silicon 0.9 to 2.3 eV too high. Nine of the alloy channels weren't compared, SiGe among them. The channel's gap, which the barrier for electrons subtracts, is unchecked, as are the density, the permittivity and the bonds.", "properties": {}}, "caveats": ["The potential feels no long-range field, and it sets where the ions near the interface end up, and so the interface's dipole. Melting eight pairs again in r²SCAN moved their mean barriers by up to 0.7 eV, and the standard errors leave that out.", "A stack has a gap if r²SCAN gives it over 0.3 eV at its one k-point. The others are averaged in, and the mean is unsound if they are the majority.", "By our own rule, a cell is partly crystallised if its cations' strongest Bragg peak is over half a perfect crystal's. Glassy ones have 0.15 to 0.4 of it, and some lie between.", "The hybrid's gaps of these glasses can miss those of real films by about 2 eV either way. Silica's is 9.9 eV against a measured 8.9 (Afanas'ev and Stesmans, 2000)."], "this_stack": {"electron_barrier_ev": 1.321, "hole_barrier_ev": 0.824, "r2scan_gap_at_one_k_point_ev": 1.759}, "mean_of_all_stacks": {"electron_barrier_ev": 0.729, "hole_barrier_ev": 1.415, "percent_with_a_gap": 100.0}, "partly_crystallised": false, "strongest_bragg_peak_of_the_cations": 0.203, "mean_atom_of_the_channel_faces": {"bonds_to_insulator_anions": 1.75, "bonds_to_insulator_cations": 0.188, "bonds_along_the_face": 0.0, "share_with_under_four_bonds": 0.25}, "largest_force_left_ev_angstrom": 0.118, "quench_ps": 13.8, "structure_from_learned_potential": {"lattice_angstrom": [[10.9, 0.0, 0.0], [0.0, 10.9, 0.0], [0.0, 0.0, 31.485]], "sites_fractional": [["Ga", 0.988, 0.0073, 0.4416], ["Ga", 0.224, 0.2174, 0.4376], ["Ga", 0.9741, 0.4829, 0.4247], ["Ga", 0.2213, 0.7171, 0.4296], ["Ga", 0.5279, 0.0435, 0.4367], ["Ga", 0.745, 0.2581, 0.4299], ["Ga", 0.5083, 0.4885, 0.4295], ["Ga", 0.7856, 0.7798, 0.4307], ["P", 0.1238, 0.3626, 0.3909], ["P", 0.3698, 0.1183, 0.3917], ["P", 0.1189, 0.8771, 0.3948], ["P", 0.3768, 0.6179, 0.3913], ["P", 0.6227, 0.3728, 0.3846], ["P", 0.8722, 0.1233, 0.3901], ["P", 0.6265, 0.882, 0.3929], ["P", 0.8728, 0.6305, 0.3848], ["Ga", 0.9981, 0.2447, 0.3466], ["Ga", 0.2485, 0.9943, 0.3476], ["Ga", 0.0035, 0.7537, 0.3455], ["Ga", 0.2456, 0.4919, 0.3469], ["Ga", 0.4903, 0.2427, 0.3455], ["Ga", 0.7493, 0.9993, 0.3465], ["Ga", 0.5044, 0.7542, 0.3478], ["Ga", 0.7495, 0.5037, 0.3436], ["P", 0.125, 0.125, 0.3029], ["P", 0.375, 0.375, 0.3029], ["P", 0.125, 0.625, 0.3029], ["P", 0.375, 0.875, 0.3029], ["P", 0.625, 0.125, 0.3029], ["P", 0.875, 0.375, 0.3029], ["P", 0.625, 0.625, 0.3029], ["P", 0.875, 0.875, 0.3029], ["Ga", 0.0, 0.0, 0.2596], ["Ga", 0.25, 0.25, 0.2596], ["Ga", 0.0, 0.5, 0.2596], ["Ga", 0.25, 0.75, 0.2596], ["Ga", 0.5, 0.0, 0.2596], ["Ga", 0.75, 0.25, 0.2596], ["Ga", 0.5, 0.5, 0.2596], ["Ga", 0.75, 0.75, 0.2596], ["P", 0.125, 0.375, 0.2164], ["P", 0.375, 0.125, 0.2164], ["P", 0.125, 0.875, 0.2164], ["P", 0.375, 0.625, 0.2164], ["P", 0.625, 0.375, 0.2164], ["P", 0.875, 0.125, 0.2164], ["P", 0.625, 0.875, 0.2164], ["P", 0.875, 0.625, 0.2164], ["Ga", 0.0, 0.25, 0.1731], ["Ga", 0.25, 0.0, 0.1731], ["Ga", 0.0, 0.75, 0.1731], ["Ga", 0.25, 0.5, 0.1731], ["Ga", 0.5, 0.25, 0.1731], ["Ga", 0.75, 0.0, 0.1731], ["Ga", 0.5, 0.75, 0.1731], ["Ga", 0.75, 0.5, 0.1731], ["P", 0.125, 0.125, 0.1298], ["P", 0.375, 0.375, 0.1298], ["P", 0.125, 0.625, 0.1298], ["P", 0.375, 0.875, 0.1298], ["P", 0.625, 0.125, 0.1298], ["P", 0.875, 0.375, 0.1298], ["P", 0.625, 0.625, 0.1298], ["P", 0.875, 0.875, 0.1298], ["Ga", 0.0021, 0.9967, 0.0864], ["Ga", 0.2518, 0.2481, 0.0876], ["Ga", 0.0042, 0.5009, 0.0881], ["Ga", 0.2507, 0.7519, 0.0864], ["Ga", 0.5088, 0.9925, 0.0841], ["Ga", 0.7558, 0.2448, 0.0862], ["Ga", 0.5088, 0.4992, 0.0862], ["Ga", 0.7485, 0.7489, 0.0833], ["P", 0.1277, 0.3756, 0.0439], ["P", 0.3812, 0.1232, 0.0419], ["P", 0.1268, 0.8726, 0.0409], ["P", 0.3837, 0.6317, 0.0447], ["P", 0.6473, 0.3786, 0.0404], ["P", 0.8813, 0.1215, 0.0431], ["P", 0.629, 0.8745, 0.0338], ["P", 0.8888, 0.625, 0.0435], ["Ga", 0.0086, 0.2455, 0.9999], ["Ga", 0.2133, 0.0377, 0.0059], ["Ga", 0.9901, 0.7608, 0.9938], ["Ga", 0.2894, 0.4722, 0.0111], ["Ga", 0.4831, 0.2839, 0.0089], ["Ga", 0.7866, 0.9875, 0.9927], ["Ga", 0.4904, 0.7472, 0.9918], ["Ga", 0.8135, 0.47, 0.9971], ["Hf", 0.733, 0.499, 0.5019], ["O", 0.5818, 0.8924, 0.7044], ["Hf", 0.6721, 0.4162, 0.846], ["O", 0.8831, 0.1632, 0.6218], ["Hf", 0.9317, 0.5985, 0.8242], ["O", 0.3901, 0.0703, 0.6293], ["O", 0.1549, 0.1689, 0.656], ["N", 0.8536, 0.3867, 0.4597], ["O", 0.7759, 0.6598, 0.4745], ["Hf", 0.0105, 0.9165, 0.7676], ["N", 0.2521, 0.8593, 0.63], ["O", 0.0675, 0.5966, 0.8698], ["O", 0.1436, 0.7842, 0.7476], ["O", 0.1036, 0.415, 0.6145], ["O", 0.2901, 0.0106, 0.5474], ["O", 0.0345, 0.9597, 0.6374], ["O", 0.0831, 0.0381, 0.7239], ["N", 0.5427, 0.4851, 0.4881], ["O", 0.3899, 0.8268, 0.7866], ["N", 0.8544, 0.9478, 0.729], ["O", 0.3997, 0.2336, 0.6918], ["Hf", 0.3855, 0.2382, 0.8307], ["Hf", 0.2631, 0.4272, 0.5822], ["Hf", 0.6437, 0.5412, 0.7503], ["N", 0.0313, 0.5085, 0.7795], ["Hf", 0.5676, 0.2743, 0.7162], ["O", 0.2547, 0.5321, 0.7384], ["Hf", 0.3529, 0.553, 0.6866], ["N", 0.1354, 0.8934, 0.8966], ["N", 0.4063, 0.4014, 0.9765], ["O", 0.3206, 0.5719, 0.9084], ["Hf", 0.1834, 0.3979, 0.7729], ["O", 0.8056, 0.9481, 0.6428], ["N", 0.7553, 0.8793, 0.5535], ["O", 0.8412, 0.5913, 0.9541], ["O", 0.3531, 0.8045, 0.9625], ["O", 0.0887, 0.6593, 0.9545], ["O", 0.7601, 0.6194, 0.5519], ["O", 0.7669, 0.2502, 0.8566], ["O", 0.7279, 0.1024, 0.9532], ["N", 0.5902, 0.5896, 0.8696], ["O", 0.3815, 0.7337, 0.6984], ["O", 0.4289, 0.056, 0.8166], ["N", 0.3498, 0.9786, 0.7205], ["O", 0.5915, 0.1279, 0.7498], ["Hf", 0.9638, 0.4667, 0.5743], ["Hf", 0.017, 0.3264, 0.6653], ["N", 0.9475, 0.127, 0.8929], ["O", 0.818, 0.3714, 0.5432], ["Hf", 0.7296, 0.6595, 0.9087], ["N", 0.909, 0.352, 0.9619], ["O", 0.0022, 0.6044, 0.5256], ["Al", 0.8917, 0.1553, 0.836], ["O", 0.7177, 0.3759, 0.7291], ["Hf", 0.203, 0.0344, 0.6121], ["Hf", 0.8921, 0.3741, 0.755], ["Hf", 0.1998, 0.1776, 0.5265], ["O", 0.2652, 0.7099, 0.4887], ["Hf", 0.123, 0.1884, 0.9102], ["Hf", 0.7933, 0.2394, 0.9223], ["O", 0.131, 0.3798, 0.9102], ["Hf", 0.7542, 0.8371, 0.6914], ["O", 0.2919, 0.2334, 0.7734], ["Hf", 0.6498, 0.752, 0.5827], ["O", 0.3564, 0.4177, 0.6398], ["O", 0.3635, 0.8008, 0.869], ["O", 0.9961, 0.8344, 0.5684], ["O", 0.561, 0.081, 0.547], ["Hf", 0.5097, 0.9728, 0.7627], ["Hf", 0.7107, 0.0113, 0.505], ["Hf", 0.9071, 0.9983, 0.5873], ["Hf", 0.938, 0.2564, 0.5036], ["N", 0.0718, 0.3329, 0.5355], ["N", 0.3363, 0.2304, 0.4837], ["Al", 0.1428, 0.5962, 0.499], ["N", 0.7784, 0.4934, 0.7973], ["O", 0.18, 0.6235, 0.6657], ["Hf", 0.0782, 0.7683, 0.6321], ["Hf", 0.2668, 0.9664, 0.8491], ["N", 0.1296, 0.144, 0.972], ["Hf", 0.4115, 0.605, 0.5193], ["O", 0.6321, 0.8541, 0.8069], ["O", 0.8389, 0.1161, 0.5346], ["O", 0.7145, 0.704, 0.6379], ["N", 0.9605, 0.7348, 0.6832], ["N", 0.8641, 0.8979, 0.4707], ["O", 0.9071, 0.7648, 0.7955], ["Hf", 0.8526, 0.5866, 0.6597], ["Hf", 0.2431, 0.7474, 0.9184], ["O", 0.8783, 0.998, 0.8188], ["Hf", 0.5033, 0.73, 0.83], ["O", 0.2562, 0.3997, 0.8302], ["O", 0.6531, 0.3772, 0.9166], ["Hf", 0.2444, 0.1456, 0.7161], ["N", 0.9025, 0.8845, 0.9646], ["N", 0.639, 0.1622, 0.4668], ["N", 0.8499, 0.4179, 0.626], ["O", 0.6233, 0.2418, 0.6561], ["O", 0.903, 0.2301, 0.7042], ["O", 0.5305, 0.9395, 0.4853], ["Hf", 0.4952, 0.4842, 0.9243], ["Al", 0.7912, 0.8594, 0.8233], ["Hf", 0.4936, 0.2456, 0.5228], ["O", 0.5424, 0.3354, 0.8117], ["O", 0.251, 0.4989, 0.5208], ["O", 0.4096, 0.3593, 0.8862], ["O", 0.5203, 0.8699, 0.6054], ["N", 0.575, 0.3142, 0.576], ["O", 0.5117, 0.6137, 0.7843], ["Al", 0.2998, 0.823, 0.7405], ["O", 0.3964, 0.5652, 0.5778], ["Hf", 0.4464, 0.2514, 0.6253], ["O", 0.1428, 0.9743, 0.806], ["Hf", 0.4148, 0.8989, 0.6611], ["Hf", 0.7422, 0.2831, 0.6061], ["Hf", 0.073, 0.6225, 0.7197], ["Hf", 0.9511, 0.926, 0.9041], ["Hf", 0.8825, 0.7602, 0.5241], ["O", 0.8449, 0.5204, 0.879], ["O", 0.5103, 0.7515, 0.5353], ["O", 0.972, 0.6244, 0.6092], ["N", 0.0752, 0.1413, 0.4699], ["Hf", 0.9971, 0.5206, 0.9222], ["O", 0.7377, 0.6527, 0.7147], ["N", 0.8149, 0.7995, 0.8774], ["O", 0.955, 0.25, 0.7965], ["Hf", 0.4522, 0.9346, 0.5468], ["N", 0.9591, 0.4776, 0.7], ["O", 0.0739, 0.0817, 0.5672], ["O", 0.5042, 0.4657, 0.712], ["Al", 0.2637, 0.4388, 0.8834], ["O", 0.0984, 0.5958, 0.446], ["O", 0.133, 0.3103, 0.7186], ["N", 0.2619, 0.1421, 0.8722], ["N", 0.3289, 0.258, 0.5704], ["Hf", 0.9308, 0.0557, 0.6847], ["O", 0.5778, 0.6475, 0.953]]}, "structure_after_r2scan": {"lattice_angstrom": [[10.9, 0.0, 0.0], [0.0, 10.9, 0.0], [0.0, 0.0, 31.485]], "sites_fractional": [["Ga", 0.9787, 0.0088, 0.4431], ["Ga", 0.2157, 0.2174, 0.4384], ["Ga", 0.9659, 0.4828, 0.4254], ["Ga", 0.214, 0.7175, 0.4308], ["Ga", 0.5212, 0.0459, 0.4378], ["Ga", 0.739, 0.2597, 0.4311], ["Ga", 0.4988, 0.4848, 0.4317], ["Ga", 0.7779, 0.7822, 0.432], ["P", 0.1188, 0.3639, 0.3916], ["P", 0.3649, 0.1206, 0.392], ["P", 0.1143, 0.8787, 0.3955], ["P", 0.3716, 0.6187, 0.3925], ["P", 0.6184, 0.3748, 0.3853], ["P", 0.8674, 0.1248, 0.3906], ["P", 0.6219, 0.8852, 0.3933], ["P", 0.8677, 0.6334, 0.3854], ["Ga", 0.9965, 0.2439, 0.3468], ["Ga", 0.2471, 0.9935, 0.3479], ["Ga", 0.0023, 0.7528, 0.346], ["Ga", 0.244, 0.4914, 0.3474], ["Ga", 0.489, 0.2423, 0.3458], ["Ga", 0.7479, 0.9988, 0.3466], ["Ga", 0.5025, 0.7532, 0.3484], ["Ga", 0.7476, 0.5031, 0.3441], ["P", 0.125, 0.125, 0.3029], ["P", 0.375, 0.375, 0.3029], ["P", 0.125, 0.625, 0.3029], ["P", 0.375, 0.875, 0.3029], ["P", 0.625, 0.125, 0.3029], ["P", 0.875, 0.375, 0.3029], ["P", 0.625, 0.625, 0.3029], ["P", 0.875, 0.875, 0.3029], ["Ga", 0.0, 0.0, 0.2596], ["Ga", 0.25, 0.25, 0.2596], ["Ga", 0.0, 0.5, 0.2596], ["Ga", 0.25, 0.75, 0.2596], ["Ga", 0.5, 0.0, 0.2596], ["Ga", 0.75, 0.25, 0.2596], ["Ga", 0.5, 0.5, 0.2596], ["Ga", 0.75, 0.75, 0.2596], ["P", 0.125, 0.375, 0.2164], ["P", 0.375, 0.125, 0.2164], ["P", 0.125, 0.875, 0.2164], ["P", 0.375, 0.625, 0.2164], ["P", 0.625, 0.375, 0.2164], ["P", 0.875, 0.125, 0.2164], ["P", 0.625, 0.875, 0.2164], ["P", 0.875, 0.625, 0.2164], ["Ga", 0.0, 0.25, 0.1731], ["Ga", 0.25, 0.0, 0.1731], ["Ga", 0.0, 0.75, 0.1731], ["Ga", 0.25, 0.5, 0.1731], ["Ga", 0.5, 0.25, 0.1731], ["Ga", 0.75, 0.0, 0.1731], ["Ga", 0.5, 0.75, 0.1731], ["Ga", 0.75, 0.5, 0.1731], ["P", 0.125, 0.125, 0.1298], ["P", 0.375, 0.375, 0.1298], ["P", 0.125, 0.625, 0.1298], ["P", 0.375, 0.875, 0.1298], ["P", 0.625, 0.125, 0.1298], ["P", 0.875, 0.375, 0.1298], ["P", 0.625, 0.625, 0.1298], ["P", 0.875, 0.875, 0.1298], ["Ga", 0.0006, 0.9978, 0.0863], ["Ga", 0.2509, 0.2487, 0.087], ["Ga", 0.0026, 0.5027, 0.0881], ["Ga", 0.2485, 0.7531, 0.0864], ["Ga", 0.5064, 0.9949, 0.0841], ["Ga", 0.7534, 0.2463, 0.0865], ["Ga", 0.5057, 0.5006, 0.0857], ["Ga", 0.7461, 0.7505, 0.0835], ["P", 0.1237, 0.3757, 0.0443], ["P", 0.3772, 0.1229, 0.0417], ["P", 0.1217, 0.8717, 0.0415], ["P", 0.3784, 0.6321, 0.0447], ["P", 0.6419, 0.3784, 0.0412], ["P", 0.8776, 0.1227, 0.0441], ["P", 0.6255, 0.876, 0.0349], ["P", 0.885, 0.6269, 0.0444], ["Ga", 0.0029, 0.2465, 0.0003], ["Ga", 0.2107, 0.0331, 0.0051], ["Ga", 0.9819, 0.7635, 0.9938], ["Ga", 0.2821, 0.474, 0.0097], ["Ga", 0.479, 0.2831, 0.0079], ["Ga", 0.7806, 0.991, 0.9938], ["Ga", 0.4813, 0.754, 0.993], ["Ga", 0.8033, 0.4735, 0.9988], ["Hf", 0.7229, 0.5002, 0.5019], ["O", 0.5671, 0.8936, 0.7067], ["Hf", 0.6616, 0.4171, 0.8469], ["O", 0.8772, 0.1686, 0.6249], ["Hf", 0.921, 0.5945, 0.8243], ["O", 0.3745, 0.0701, 0.631], ["O", 0.14, 0.1694, 0.6565], ["N", 0.847, 0.3884, 0.4606], ["O", 0.7628, 0.6607, 0.4745], ["Hf", 0.0006, 0.9135, 0.7696], ["N", 0.2379, 0.861, 0.6325], ["O", 0.0733, 0.5697, 0.8701], ["O", 0.1303, 0.7803, 0.7496], ["O", 0.0842, 0.4164, 0.616], ["O", 0.2779, 0.0086, 0.5485], ["O", 0.0208, 0.9605, 0.6386], ["O", 0.0695, 0.0343, 0.7252], ["N", 0.5319, 0.4765, 0.4904], ["O", 0.3723, 0.8295, 0.7898], ["N", 0.8399, 0.9454, 0.7318], ["O", 0.3823, 0.237, 0.692], ["Hf", 0.3656, 0.2461, 0.8331], ["Hf", 0.2413, 0.425, 0.5814], ["Hf", 0.6288, 0.5424, 0.7512], ["N", 0.0162, 0.5109, 0.7784], ["Hf", 0.552, 0.2763, 0.7152], ["O", 0.2379, 0.5216, 0.7369], ["Hf", 0.3364, 0.5533, 0.6863], ["N", 0.1225, 0.893, 0.8976], ["N", 0.4047, 0.4052, 0.978], ["O", 0.3033, 0.5822, 0.9112], ["Hf", 0.163, 0.3908, 0.773], ["O", 0.7917, 0.9513, 0.6451], ["N", 0.7419, 0.8809, 0.5547], ["O", 0.8268, 0.5949, 0.9564], ["O", 0.341, 0.8228, 0.9678], ["O", 0.0767, 0.6625, 0.955], ["O", 0.7497, 0.6203, 0.5525], ["O", 0.759, 0.2532, 0.858], ["O", 0.7183, 0.1097, 0.9561], ["N", 0.5792, 0.592, 0.871], ["O", 0.3664, 0.7332, 0.7004], ["O", 0.4136, 0.0613, 0.8178], ["N", 0.3353, 0.9794, 0.7225], ["O", 0.572, 0.1327, 0.7503], ["Hf", 0.9467, 0.4712, 0.5754], ["Hf", 0.9935, 0.3188, 0.6639], ["N", 0.9396, 0.1343, 0.8955], ["O", 0.8049, 0.3734, 0.5431], ["Hf", 0.7159, 0.6637, 0.9103], ["N", 0.8984, 0.3554, 0.9644], ["O", 0.9927, 0.607, 0.5264], ["Al", 0.8853, 0.1598, 0.8381], ["O", 0.7003, 0.3745, 0.7322], ["Hf", 0.189, 0.034, 0.6132], ["Hf", 0.8784, 0.3723, 0.7543], ["Hf", 0.1907, 0.1733, 0.5273], ["O", 0.254, 0.7098, 0.49], ["Hf", 0.1173, 0.1932, 0.9121], ["Hf", 0.7813, 0.2448, 0.9238], ["O", 0.1197, 0.3812, 0.9162], ["Hf", 0.7387, 0.838, 0.6933], ["O", 0.278, 0.2338, 0.7737], ["Hf", 0.636, 0.7522, 0.5835], ["O", 0.3367, 0.4171, 0.639], ["O", 0.3573, 0.8086, 0.873], ["O", 0.9815, 0.8374, 0.5694], ["O", 0.5489, 0.0821, 0.5478], ["Hf", 0.4948, 0.9773, 0.7641], ["Hf", 0.6997, 0.0127, 0.5068], ["Hf", 0.8946, 0.0011, 0.5894], ["Hf", 0.9286, 0.2574, 0.5055], ["N", 0.0603, 0.3345, 0.5377], ["N", 0.3283, 0.2243, 0.484], ["Al", 0.1318, 0.5954, 0.4992], ["N", 0.7672, 0.4962, 0.7986], ["O", 0.1658, 0.6263, 0.6657], ["Hf", 0.0628, 0.7685, 0.6339], ["Hf", 0.2607, 0.9681, 0.8485], ["N", 0.1245, 0.1441, 0.9735], ["Hf", 0.3977, 0.6026, 0.5199], ["O", 0.6204, 0.8582, 0.8092], ["O", 0.822, 0.1216, 0.5382], ["O", 0.6964, 0.7041, 0.6391], ["N", 0.9456, 0.7345, 0.6845], ["N", 0.8548, 0.9001, 0.4724], ["O", 0.896, 0.7652, 0.7994], ["Hf", 0.8363, 0.5866, 0.6607], ["Hf", 0.2379, 0.759, 0.9217], ["O", 0.87, 0.9997, 0.823], ["Hf", 0.4926, 0.7348, 0.8314], ["O", 0.2289, 0.3937, 0.8314], ["O", 0.638, 0.3781, 0.917], ["Hf", 0.2284, 0.1469, 0.7169], ["N", 0.8971, 0.8908, 0.9658], ["N", 0.6308, 0.166, 0.4681], ["N", 0.8309, 0.4183, 0.6259], ["O", 0.6088, 0.2433, 0.6556], ["O", 0.882, 0.2276, 0.7065], ["O", 0.5229, 0.9405, 0.4862], ["Hf", 0.4762, 0.4882, 0.9223], ["Al", 0.7796, 0.8624, 0.8258], ["Hf", 0.4854, 0.2488, 0.5223], ["O", 0.5274, 0.3379, 0.8162], ["O", 0.2396, 0.4937, 0.5189], ["O", 0.3802, 0.374, 0.8864], ["O", 0.507, 0.8713, 0.6061], ["N", 0.5589, 0.3173, 0.5768], ["O", 0.501, 0.6168, 0.7862], ["Al", 0.286, 0.8228, 0.7423], ["O", 0.3733, 0.5661, 0.578], ["Hf", 0.429, 0.2537, 0.6255], ["O", 0.1307, 0.9766, 0.8074], ["Hf", 0.4003, 0.9004, 0.6627], ["Hf", 0.7268, 0.2814, 0.6051], ["Hf", 0.059, 0.6189, 0.7199], ["Hf", 0.9411, 0.9332, 0.9042], ["Hf", 0.871, 0.7623, 0.5255], ["O", 0.8379, 0.5272, 0.881], ["O", 0.4959, 0.7498, 0.5363], ["O", 0.9546, 0.6269, 0.6101], ["N", 0.0646, 0.1444, 0.471], ["Hf", 0.9845, 0.52, 0.9245], ["O", 0.7233, 0.6537, 0.7162], ["N", 0.7987, 0.8063, 0.8807], ["O", 0.9483, 0.256, 0.7986], ["Hf", 0.4412, 0.9349, 0.5476], ["N", 0.9431, 0.475, 0.6994], ["O", 0.0599, 0.0814, 0.5675], ["O", 0.4906, 0.4683, 0.7121], ["Al", 0.2262, 0.4629, 0.8818], ["O", 0.0891, 0.5974, 0.4461], ["O", 0.1049, 0.3021, 0.7206], ["N", 0.2538, 0.1404, 0.8747], ["N", 0.3133, 0.2576, 0.571], ["Hf", 0.9163, 0.0537, 0.6874], ["O", 0.5628, 0.6565, 0.9535]]}, "definitions": "The barrier for holes is the channel's valence edge less the insulator's, and that for electrons is the insulator's conduction edge less the channel's. By our own rule, the glass's valence edge passes over one filled level for every 20 anions, which in oxides usually puts it 0.2 to 0.7 eV under the highest, and with nitrogen can put it further. Its conduction edge passes over up to as many empty levels that are spread over fewer than ten atoms.", "run_times": ["r²SCAN and HSE06 on the channel's crystal in our DFT code (8 atoms): 15 s on 16 vCPUs (AMD EPYC).", "melt, quench and vibrations of the glass with PET-MAD, 6 runs (105 atoms): 884 to 3,028 s each on 4 vCPUs (AMD EPYC, Intel Xeon).", "r²SCAN relaxation of the glass in our DFT code, 6 runs (105 atoms): 165 to 512 s each on 16 vCPUs (AMD EPYC, Intel Xeon).", "levels of the glass in our DFT code, once with HSE06 and twice with dielectric-dependent PBE0, 6 runs (105 atoms): 536 to 952 s each on 16 vCPUs (AMD EPYC, Intel Xeon).", "melt and quench of the insulator on the channel with PET-MAD, 10 runs (225 atoms): 927 to 1,206 s each on 16 vCPUs (AMD EPYC).", "r²SCAN relaxation of the stack in our DFT code, 10 runs (225 atoms): 258 to 734 s each on 16 vCPUs (AMD EPYC, Intel Xeon)."]}